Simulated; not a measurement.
{"formula": "Li2PbNpCl8", "space_group": "P-1", "property": "band gap", "method": {"name": "HSE06, without phonons or spin–orbit coupling", "program": "dft", "known_error": "We have no test on such magnets, and in our tests on four magnetic dioxides of actinides HSE06 missed the measured gap by 0.3 eV on average."}, "notes": ["Spin–orbit coupling, which is left out, splits a partly filled f shell, and may change this gap markedly.", "Coordinates of k are in the reciprocal axes of the conventional cell.", "The remaining notes are on the crystal's structure and ground state.", "A partly filled 5f shell has several states in r²SCAN, and a calculation can end in one that is up to 0.1 eV per atom above the lowest, with another gap and another ranking of the magnetic orders.", "The ground state's moments on neptunium are the spins alone, without the orbital moments that spin–orbit coupling brings. The real moments on neptunium, and their order, may be quite different, or they may vanish.", "r²SCAN puts the filled 5f levels of neptunium too high and the empty ones too low, so the real gap may be much wider than r²SCAN's, as it was by 1.5 to 2 eV in our tests of three dioxides.", "r²SCAN+rVV10 can choose the wrong magnetic order, or give one to a crystal that really has none."], "caution": "The crystal's structure or ground state is in some doubt; see the notes after the results.", "values": {"band_gap_eV": 2.93, "gap_type": "direct", "valence_top_at": "zone-boundary point k = (0.5, 0, −0.5)", "conduction_bottom_at": "zone-boundary point k = (0.5, 0, −0.5)", "least_direct_gap_eV": 2.93, "band_gap_with_spin_orbit_eV": null}, "structure": {"cell": {"a": 6.306, "b": 6.516, "c": 8.456, "alpha": 71.61, "beta": 90.32, "gamma": 79.43}, "sites": [["Li", "2i", 0.4598, 0.3569, 0.1761], ["Pb", "1a", 0, 0, 0], ["Np", "1b", 0, 0, 0.5], ["Cl", "2i", 0.1215, 0.2331, 0.6701], ["Cl", "2i", 0.1009, 0.2633, 0.2089], ["Cl", "2i", 0.3789, 0.7528, 0.5489], ["Cl", "2i", 0.4198, 0.7363, 0.0574]], "relaxed_in": "r²SCAN+rVV10", "starting_structure": "a calculated one from the Alexandria database"}, "ground_state": {"method": "r²SCAN+rVV10", "program": "dft", "energy_above_hull_meV_per_atom": 47, "band_gap_eV": 1.61, "band_gap_with_spin_orbit_eV": 1.54, "magnetic_order": "ferromagnetic", "kind_of_order_is_decided_in_this_method": false}, "notes_on_the_results": {"notes": ["Both edges belong to the majority spin.", "HSE06 with spin–orbit coupling isn't set up here for magnets. The change that the coupling makes in r²SCAN+rVV10 would leave a gap of 2.86 eV, but what it does to this partly filled shell there needn't hold in HSE06.", "The remaining notes are on the crystal's structure and ground state.", "The magnetic order is undecided, since the lowest states are too close to rank with confidence.", "The gap depends on the order: in r²SCAN+rVV10 and on the same k-points, another state, with opposed spins and no net moment, has a gap that is 0.10 eV wider."]}, "run_times": {"this_property": ["HSE06 single point with band energies, 2 runs (12 atoms, 24 k-points, bands at 4 k-points, spin-polarised): 3.4 to 3.9 min each on 16 vCPUs.", "PBEsol+U single point, 2 runs (12 atoms, 12 k-points, spin-polarised): 24 s to 2.3 min each on 4 vCPUs (Intel Xeon).", "PBEsol+U search for the lowest filling of the orbitals (12 atoms, 12 k-points, spin-polarised, light settings): 2.6 min on 4 vCPUs (Intel Xeon).", "Together these used 2.3 vCPU-hours."]}}